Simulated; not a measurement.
{"formula": "MnPd4Pt4", "space_group": "I4/mmm", "property": "electric field gradients and quadrupole couplings", "method": {"name": "r²SCAN", "program": "our DFT code", "known_error": "These runs use our DFT code's usual PAW data, as the ground state did."}, "notes": ["The gradients are for atoms at rest. Vzz is the tensor's principal value of largest size. A coupling is the size of eQVzz/h, for the isotope's tabulated quadrupole moment Q (Stone, IAEA, INDC(NDS)-0833, 2021).", "Spin–orbit coupling is left out, which can move the gradients at and beside Pt. In our tests it moved some heavy elements' by next to nothing, and Bi's in Bi₂Se₃ by over half.", "We haven't compared a gradient at Pt with measurement, so the known error doesn't cover it.", "The gradients are those of the magnetic state, whose order, uneven filling of the orbitals or slight distortion can give a site a gradient or an asymmetry that the structure's symmetry forbids. Where it makes a site's atoms differ, the largest is given. An NQR line leaves out the hyperfine field of that order, which would split it.", "The remaining notes are on the crystal's structure and ground state.", "r²SCAN can give a metal moments that are too large, or that the real one lacks, and can choose the wrong order."], "caution": "Some of these results are doubtful; see the notes after them.", "values": {"sites": {"Mn": {"Vzz_1e21_V_per_m2": -0.84, "asymmetry": 0.0, "isotope": "55Mn", "quadrupole_coupling_size_MHz": 6.73, "highest_NQR_line_MHz": 2.02}, "Pd": {"Vzz_1e21_V_per_m2": 1.68, "asymmetry": 0.75, "isotope": "105Pd", "quadrupole_coupling_size_MHz": 26.8, "highest_NQR_line_MHz": 7.39}, "Pt": {"Vzz_1e21_V_per_m2": 2.25, "asymmetry": 0.22, "Vzz_axis": "at right angles to c"}}}, "structure": {"cell": {"a": 8.293, "c": 3.932}, "sites": [["Mn", "2a", 0, 0, 0], ["Pd", "8i", 0.3302, 0, 0], ["Pt", "8h", 0.3358, 0.3358, 0]], "relaxed_in": "r²SCAN", "starting_structure": "a calculated one from the Alexandria database"}, "ground_state": {"method": "r²SCAN", "program": "our DFT code", "energy_above_hull_meV_per_atom": 20, "magnetic_order": "ferromagnetic"}, "notes_on_the_results": {"notes": ["By Löwdin's projections in our DFT code, Pt's d orbitals hold 9.02 electrons, and dxy + dx²−y² − (dxz + dyz)/2 − dz² is +0.09, with z along the axis of Vzz. These counts move charge from anions to cations, so they compare only between sites with like neighbours, and to about 0.03 electron. A positive imbalance makes Vzz more positive, but uneven p orbitals, which aren't counted, often outweigh it.", "The gradient at Pd and Pt is what is left of large parts that cancel. In our repeats of gradients over 0.3 × 10²¹ V/m² that passed our other checks, our DFT code's and VASP's sizes differed by over a quarter at 3 of 36 sites of Pd.", "At Mn and Pd, a coarser mesh of k-points may change the gradient by up to a quarter, or by 0.04 × 10²¹ V/m² where it is small."]}, "run_times": {"this_property": ["Our DFT code, r²SCAN single point with electric field gradients (9 atoms, 3,000 k-points, spin-polarised): 2.2 min on 16 vCPUs (Intel Xeon).", "Our DFT code, r²SCAN single point with electric field gradients on a coarser k-mesh as a check (9 atoms, 1,440 k-points, spin-polarised): 2.7 min on 4 vCPUs (Intel Xeon).", "Our DFT code, r²SCAN single point (9 atoms, 1,280 k-points, spin-polarised): 47 s on 16 vCPUs (AMD EPYC).", "Together these used 58 vCPU-minutes."]}}